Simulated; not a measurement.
{"fragment": "SiH4", "formula": "SiH4", "covered_by": "acac*, 3 in the cell, or 1.9 a nm²", "abbreviations": {"acac": "acetylacetonate, C5H7O2"}, "face": "Rh(111)", "about": "Part of a network of reactions for the thermal atomic layer deposition of Rh on itself. The slab was cut from the crystal at rev-vdW-DF2's lattice (a = 3.811 Å), and is 6.6 Å thick, with its lowest 50% of atoms held. In rev-vdW-DF2's tests of this slab with Cl, CO and an adatom, a finer k-mesh than the energies' moved an energy of adsorption by up to 0.01 eV (0.6%), a wider cell (where the site was the same) by 0.04 eV (2.1%), and more held layers by 0.06 eV (3.0%), where the percentages are of those energies' mean size. The clean slab has no moment in rev-vdW-DF2, but r²SCAN+rVV10 has a magnetic state that is 3 meV an atom lower, which isn't used.", "method": "Plane-wave PAW DFT in our DFT code. rev-vdW-DF2 made the structures and vibrations, from starts that learned potentials proposed, and r²SCAN+rVV10, optB88-vdW and RPBE are single points on those structures. optB88-vdW is close kin to rev-vdW-DF2, so their agreement shows little. RPBE has no dispersion, so it binds large fragments too weakly, to the slab and to each other. A star marks what is adsorbed. Energies are electronic, with no zero-point energy unless they say so. PET-MAD ran with D3 dispersion. The slab is Rh100, with its lowest 50 atoms held, in a cell of 1.57 nm² by 25 Å, with a dipole correction. Its k-mesh is 2×2 shifted for structures and 3×3 for energies, which are extrapolated from a Gaussian smearing of 0.2 eV. Each energy had a search for lower electronic states. rev-vdW-DF2's also tested for a magnet, and the other methods have spin only where it found one. In a bond or a structure the slab's atoms are marked (s) and the layer's (l), and z is from the slab's highest atom under the layer alone. Atoms count as bonded within 1.22 times the sum of their covalent radii plus 0.1 Å, and hollows of different stacking aren't told apart. Wavenumbers are with the slab held still, so by the reduced mass the stretch of a bond to one of its atoms is too low, by up to about half where that atom is much the lighter. The layer is held still too, so the stretch of a heavy atom's bond to one of its light atoms can be several times too low. The layer's copies are spectators, and whatever the equation names is added to them. Every structure has that same count, which stay whole on the slab but are arranged anew, and its energy is taken against the layer alone, as its own search arranged it, which needn't be the lowest way. What is added can squeeze the spectators into the rest of a small cell, which can cost more than on a wide face at this coverage. Only a metal atom that is added, bare or in a complex, may bond to spectators, and not if one of its ligands is their like. Any other bond to one counts as another species, and so as another step. Whether such a layer would form, or last at a process's temperature, isn't tested here.", "the_layer_alone_in_rev-vdW-DF2": {"copies_by_their_bonds": {"C to 1 Rh (×3); O to 1 Rh; O to 2 Rh": 3}}, "known_errors": ["Against 9 binding energies of H, O and small molecules on Ru, Rh and Ir, derived from measurements, the mean absolute error was 0.33 eV (29% of the mean size) in rev-vdW-DF2, 0.49 (43%) in r²SCAN+rVV10, 0.33 (29%) in optB88-vdW and 0.29 (25%) in RPBE. In rev-vdW-DF2, all of them were too strong. RPBE's error is mostly that of NH₃ and two alkanes, which it binds too weakly or not at all. In rev-vdW-DF2, 7 differences between them of over 0.2 eV (0.61 on average) were 25% off, and 100% had the right sign. So rev-vdW-DF2 missed our pass mark (0.2 eV and 25%, with differences under 50% off and 85% right in sign). Trends between faces are barely tested. No measured case had a halogen, a precursor or a large ligand, or was on Mo or a compound.", "That check is of clean faces. Among spectators only two values were checked, water's binding among O on Ru and CO's barrier to burning among O on Rh (with 0.44 of a layer, against the measured 0.5), and the mean absolute error was 0.18 eV (20% of the mean size) in rev-vdW-DF2, 0.33 (37%) in r²SCAN+rVV10, 0.18 (21%) in optB88-vdW and 0.27 (30%) in RPBE. These are too few for a pass.", "A lower arrangement may exist. A fragment that is no step's reactant has seldom had such a start.", "Of 161 random states and tops on covered faces, a search twice as long from another seed found one lower by over 0.1 eV for 29 (18%), by 1.12 eV at most, and only a higher one for 25. It found one for 1 of the 2 that had none.", "In 14 random cases with no spin in the narrower cells, VASP's r²SCAN+rVV10 gave the saddles' heights over their two ends within 0.008 eV of this program's on average (1.0% of their mean size), and 0.04 eV at worst."], "search": "The learned potential PET-MAD relaxed 56 starts, and then 64 changes to the lowest. The starts brought the free molecule down onto the layer or into a hole in it, so a lower form may lie behind a barrier. Some were set aside, as it broke up (43 starts). Another learned potential relaxed the lowest again. DFT relaxed 5 of the proposed structures.", "reaction": "SiH4(g) → SiH4*", "its_energy_eV": {"covered": {"rev-vdW-DF2": -0.4, "r²SCAN+rVV10": -0.5, "optB88-vdW": -0.48, "RPBE": 0.37, "range": "0.87 eV, 199% of their mean size (0.10 eV without RPBE)", "signs": "differ, but only by RPBE's"}}, "in_rev-vdW-DF2": {"bonded": "H to 1 Rh", "bonds_to_the_slab_Å": {"H5–Rh(s)": [1.87]}, "own_bonds_Å": {"Si1–H2": 1.48, "Si1–H3": 1.49, "Si1–H4": 1.5, "Si1–H5": 1.54}, "bader_charge_e": 0.09, "bader_charges_e": {"Si1": 2.6, "H2": -0.64, "H3": -0.65, "H4": -0.66, "H5": -0.57}, "work_function_eV": {"the_layer_alone": 4.37, "with_it": 4.32}, "wavenumbers_cm-1": "61 110 117 245 293 333 747 800 849 918 933 1902 2145 2170 2224", "to_the_nearest_spectators_Å": ["Si1–H(l) 2.68", "Si1–O(l) 2.79", "Si1–O(l) 3.14"], "structure_Å": "Si1 0.00 0.00 3.19; H2 -0.97 -1.04 3.61; H3 1.41 -0.40 3.46; H4 -0.28 1.27 3.92; H5 -0.15 0.38 1.70; Rh(s) 0.22 0.51 -0.12; H(l) 1.89 1.75 2.45; O(l) 0.37 -2.24 1.56; O(l) -2.83 0.47 1.90"}, "notes": ["On the clean face it relaxed to SiH* + 3 H*.", "Some of the clean face's values are from a cell of another width."], "doubts": ["Some of these results are doubtful; see the notes after them."], "notes_on_the_results": {"doubts": ["In rev-vdW-DF2 1 of 5 starts of SiH4* didn't stay as they were. The lowest of those became SiH3* + H*, 1.47 eV below the given state, which may be short-lived.", "On PET-MAD 43 of 56 starts of SiH4* broke up, so it may split where it reaches the slab, as most of those starts put it in a ready hole in the layer. Its state is only the lowest that stayed whole."]}, "run_times": ["a search for a fragment's layers with the learned potential PET-MAD (226 atoms): 5,466 s on 16 vCPUs (AMD EPYC).", "anneals by molecular dynamics, and relaxations with a learned potential, and not DFT (142 atoms): 129 s on one shared H100.", "relaxations with a learned potential, and not DFT, 2 runs (142 to 147 atoms): 2 to 3 s each on one shared H100.", "rev-vdW-DF2 relaxation of a slab in our DFT code, 9 runs (142 to 147 atoms): 173 to 2,174 s each on 16 vCPUs (AMD EPYC, Intel Xeon).", "a run of our DFT code that needed more memory (142 atoms): 953 s on 16 vCPUs (AMD EPYC).", "rev-vdW-DF2 single point on a slab in our DFT code, with a search for lower electronic states (142 atoms): 484 s on 32 vCPUs (AMD EPYC).", "a search for a fragment's poses with the learned potential PET-MAD (105 atoms): 216 s on 16 vCPUs (AMD EPYC).", "a search for a fragment's poses among spectators with the learned potential PET-MAD (147 atoms): 1,212 s on 16 vCPUs (AMD EPYC).", "rev-vdW-DF2 single point on a slab in our DFT code, with a search for lower electronic states, 3 runs (142 to 147 atoms): 87 to 2,105 s each on 16 vCPUs (AMD EPYC, Intel Xeon).", "r²SCAN+rVV10 single point on a slab in our DFT code, with a search for lower electronic states, 2 runs (142 to 147 atoms): 516 to 565 s each on 16 vCPUs (AMD EPYC).", "optB88-vdW single point on a slab in our DFT code, with a search for lower electronic states, 2 runs (142 to 147 atoms): 131 to 153 s each on 16 vCPUs (AMD EPYC).", "RPBE single point on a slab in our DFT code, with a search for lower electronic states, 2 runs (142 to 147 atoms): 143 to 337 s each on 16 vCPUs (AMD EPYC, Intel Xeon).", "rev-vdW-DF2 force constants of an adsorbate by finite differences in our DFT code (147 atoms): 2,658 s on 16 vCPUs (Intel Xeon)."]}